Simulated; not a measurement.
{"formula": "Li2AgI3", "space_group": "Cc", "property": "refractive index and optical absorption", "method": {"name": "r²SCAN+rVV10 by independent particles, moved to HSE06's gap, without excitons, local fields, phonons or spin–orbit coupling", "program": "dft", "known_error": "In our tests on 54 crystals with direct gaps over 1.2 eV, it missed the refractive index measured below the gap by 3% on average, while Abbe numbers were about a quarter too high, and absorption near the edge was often only half the measured."}, "notes": ["If p, d or f levels of I form a band edge, spin–orbit coupling mixes them, which can shrink the spread between polarisations.", "The onsets rest on HSE06's gap, which is too narrow in such halides, and leave out excitons, which lower a real edge and so take back part of that error. In our tests on five, that gap lay from 1.5 eV under the measured edge of absorption to 0.3 above it.", "The remaining notes are on the crystal's structure and ground state.", "r²SCAN+rVV10 puts Cu's and Ag's filled d levels too high, so such a compound's gap is typically 1 to 2 eV too narrow, and can close.", "With spin–orbit coupling a gap in r²SCAN+rVV10 is usually too narrow, so it needn't be nearer the real one than the gap without."], "caution": "Some of these results are doubtful; see the notes after them.", "structure": {"cell": {"a": 7.826, "b": 13.567, "c": 7.848, "beta": 109.5}, "sites": [["Li", "4a", 0, 0.0825, 0], ["Li", "4a", 0.0029, 0.2489, 0.5003], ["Ag", "4a", 0.0027, 0.4144, 0.0022], ["I", "4a", 0.3715, 0.0874, 0.1191], ["I", "4a", 0.374, 0.2557, 0.6299], ["I", "4a", 0.3864, 0.4165, 0.1298]], "relaxed_in": "r²SCAN+rVV10", "starting_structure": "a calculated one from the Alexandria database"}, "values": {"refractive_index_at_long_wavelengths": 1.91, "electronic_permittivity": 3.66, "refractive_index_at_589_nm": 1.97, "birefringence_at_long_wavelengths": 0.003, "birefringence_at_589_nm": 0.004, "abbe_number": 23, "onset_of_direct_absorption_at_1_per_μm_eV": 4.2, "onset_above_band_gap_eV": 0.07, "onset_of_direct_absorption_at_10_per_μm_eV": 4.88, "direct_absorption_at_589_nm_per_μm": 0, "efficiency_of_an_ideal_solar_cell_0.5_μm_thick_by_direct_absorption_percent": 0.0}, "ground_state": {"method": "r²SCAN+rVV10", "program": "dft", "energy_above_hull_meV_per_atom": 10, "magnetic_order": "none"}, "notes_on_the_results": {"notes": ["Every transition is moved up by 0.67 eV, which makes the least direct gap 4.13 eV, as in HSE06. That is also its band gap.", "The transition across r²SCAN+rVV10's least direct gap, at Γ, is allowed: its Kane energy 2|p|²/m is 2.17 eV, as a mean over polarisations. Another strong transition lies only 0.08 eV higher, and isn't counted.", "Some polarisation reaches 1 per μm at 4.14 eV, and at 4.23 eV all of them do, a spread of 0.09 eV. The first polarisation lies nearly perpendicular to the ab plane and the last along b, 90° apart.", "Up to 11 eV, the mean ε₂, smoothed by 0.1 eV, has a peak of 8.7 at 8.3 eV.", "Spin–orbit coupling, which is left out, narrows the least direct gap by 0.27 eV, and may move the onsets by as much."]}, "run_times": {"this_property": ["HSE06 single point with band energies (12 atoms, 18 k-points, bands at 5 k-points): 33 s on 16 vCPUs (Intel Xeon).", "r²SCAN+rVV10 single point with independent-particle optics (12 atoms, 36 k-points, 144 bands, k·p interpolation between the k-points): 2.2 min on 4 vCPUs (Intel Xeon).", "r²SCAN+rVV10 single point with independent-particle optics (12 atoms, 36 k-points, 1 k-point for the optics, 28 empty bands): 73 s on 4 vCPUs (Intel Xeon).", "Together these used 22 vCPU-minutes."]}}